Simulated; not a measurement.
{"formula": "MnNbF6", "space_group": "P-1", "property": "dielectric response", "method": {"name": "r²SCAN+U (U = 1.7 eV on Mn) finite displacements for the vibrations and the Born charges, by forces and Berry phases, and HSE06 perturbation theory for the electronic permittivity, at 0 K, in its magnetic order", "program": "dft", "known_error": "In our tests of this method on magnetic insulators in which HSE06 gave a value, most of them with a U, the electronic permittivity was typically 5% from the measured one (12 crystals, whose mean errors reached 10%), and the static one typically 7% (15, many measured at room temperature, whose mean errors reached 21%), but no tested crystal had a moment on a 4d or 5d metal."}, "notes": ["Perturbation theory here doesn't take r²SCAN with spin, so the electronic permittivity is HSE06's, on the same structure.", "The indices and the reflectance, at normal incidence, hold well below the gap and above the vibrations, and the polarisability is by Clausius and Mossotti's relation. A single permittivity is a mean over directions, and the single index and the reflectance follow from the mean electronic permittivity. The principal indices are listed lowest first, and the birefringence is their spread.", "Tensors have x along a and y in the plane of a and b, and a Born tensor is that of the atom at its site's listed position, with a row for each direction of the field. An element's sites are numbered in the structure's order.", "The listed frequencies are harmonic, at Γ and transverse, with each degenerate set given once. Stability away from Γ wasn't calculated.", "The remaining notes are on the crystal's structure and ground state.", "r²SCAN+U can choose the wrong magnetic order, or give one to a crystal that really has none."], "caution": "Some of these results are doubtful; see the notes after them.", "values": {"static_permittivity": 7.23, "electronic_permittivity": 2.28, "ionic_permittivity": 4.95, "refractive_index": 1.51, "principal_refractive_indices": [1.499, 1.507, 1.523], "birefringence": 0.024, "reflectance_below_the_gap": 0.041, "electronic_polarisability_Å3_per_formula_unit": 8.47, "static_permittivity_tensor": [[7.63, 0.61, -1.18], [0.61, 7.03, -0.18], [-1.18, -0.18, 7.04]], "electronic_permittivity_tensor": [[2.25, -0.01, -0.01], [-0.01, 2.27, 0], [-0.01, 0, 2.32]], "born_charges_e": [{"site": "Mn", "mean": 2.61, "tensor": [[2.53, 0.28, 0.03], [-0.37, 2.54, 0], [0.01, 0.05, 2.76]]}, {"site": "Nb", "mean": 4.58, "tensor": [[4.42, -0.29, -0.27], [0.28, 4.61, -0.03], [-0.27, -0.09, 4.71]]}, {"site": "F1", "mean": -1.21, "tensor": [[-1.61, -0.37, 0.84], [-0.36, -0.82, 0.33], [0.78, 0.32, -1.2]]}, {"site": "F2", "mean": -1.19, "tensor": [[-1.23, 0.55, -0.62], [0.52, -1.09, 0.53], [-0.59, 0.55, -1.25]]}, {"site": "F3", "mean": -1.2, "tensor": [[-0.65, -0.18, -0.1], [-0.12, -1.67, -0.84], [-0.05, -0.84, -1.28]]}], "infrared_active_frequencies_cm-1": [108, 118, 152, 174, 184, 202, 276, 292, 320, 484, 502, 521], "permittivity_that_each_adds": [1.19, 0.65, 0.21, 0.34, 0.56, 0.34, 0.17, 0.13, 0.09, 0.42, 0.41, 0.42], "other_optical_frequencies_cm-1": [87, 96, 171, 190, 219, 233, 349, 381, 626], "highest_polar_longitudinal_frequency_cm-1": 664}, "structure": {"cell": {"a": 5.231, "b": 5.313, "c": 5.599, "alpha": 64.14, "beta": 64.56, "gamma": 62.1}, "sites": [["Mn", "1a", 0, 0, 0], ["Nb", "1h", 0.5, 0.5, 0.5], ["F", "2i", 0.1546, 0.3672, 0.7414], ["F", "2i", 0.2592, 0.8629, 0.2631], ["F", "2i", 0.3635, 0.7398, 0.7521]], "relaxed_in": "r²SCAN+U (U = 1.7 eV on Mn)", "starting_structure": "a measured one from the Crystallography Open Database"}, "ground_state": {"method": "r²SCAN+U", "program": "dft", "energy_above_hull_meV_per_atom": 0, "magnetic_order": "antiferromagnetic", "kind_of_order_is_decided_in_this_method": false}, "notes_on_the_results": {"notes": ["Of the 4.95 that the ions add to the mean permittivity, 1.19 comes from the vibration at 108 cm⁻¹ (kinetic energy 86% F), 0.65 from that at 118 cm⁻¹ (86% F and 12% Mn) and 0.56 from that at 184 cm⁻¹ (45% Mn, 43% F and 12% Nb). The polar vibrations' mean frequency, weighted by what each adds and taken over inverse squares, is 156 cm⁻¹.", "The lowest optical vibration's kinetic energy is 100% F, and the highest one's 100% F.", "Where the gap without exact exchange is narrow or closed, as it is here, HSE06's electronic permittivity can be far off.", "Whether it has a gap depends on its magnetic state, since it is a metal in at least one other that was tried.", "The structure's symmetry forbids piezoelectricity.", "For comparison, the crystal was relaxed again and calculated wholly in PBEsol, with a U of 3.9 eV on Mn and 3.5 eV on Nb. Its volume there is 9.6% larger. That gives a mean electronic permittivity of 2.31 and a static one of 6.88, with the lowest vibration at 40 cm⁻¹. That relaxation, and any run in PBEsol with phonons or Berry phases, count in this record's times, but not in its values.", "The remaining notes are on the crystal's structure and ground state.", "The crystal's relaxation began in space group R-3 with 8 atoms in the primitive cell, and didn't keep that symmetry.", "The magnetic order is undecided, since the lowest states are too close to rank with confidence.", "The gap depends on the order: in r²SCAN+U and on the same k-points, another state, with a net moment of 4.0 μB per formula unit, has a gap that is 0.12 eV narrower.", "The crystal has moments on Nb, which has no U, and in our tests on such compounds the gap in r²SCAN+U was typically a third of HSE06's."]}, "run_times": {"this_property": ["r²SCAN+U finite-difference Γ-point phonons with their ground state (16 atoms, 96 k-points, spin-polarised): 35 min on 16 vCPUs (AMD EPYC).", "r²SCAN+U single point with Berry-phase polarisation, 25 runs (16 atoms, 245 k-points, spin-polarised): 2.5 to 6.1 min each on 16 vCPUs (AMD EPYC), summing to 1.7 h.", "HSE06 single point (16 atoms, 36 k-points, spin-polarised): 37 s on 16 vCPUs (AMD EPYC).", "HSE06 DFPT permittivity and Born charges with their ground state (16 atoms, 36 k-points, spin-polarised): 36 min on 32 vCPUs (AMD EPYC).", "PBEsol+U single point, 4 runs (16 atoms, spin-polarised): from 14 s (24 k-points, light settings) to 19 s (48 k-points) on 4 vCPUs (AMD EPYC), summing to 67 s.", "PBEsol+U single point (16 atoms, 150 k-points, spin-polarised): 14 s on 16 vCPUs (AMD EPYC).", "PBEsol+U search for the lowest filling of the orbitals, 2 runs (16 atoms, 12 k-points, spin-polarised, light settings): 9 to 35 s each on 4 vCPUs (AMD EPYC).", "PBEsol+U relaxation, 2 runs (16 atoms, spin-polarised): 13 s (36 k-points, 2 steps) and 28 s (48 k-points, 12 steps) on 16 vCPUs (AMD EPYC).", "PBEsol+U single point with band energies, 2 runs (16 atoms, 150 k-points, spin-polarised): 19 s (bands at 51 k-points) and 20 s (bands at 102 k-points) on 16 vCPUs (AMD EPYC).", "PBEsol+U DFPT Γ-point phonons, permittivity and Born charges with their ground state (16 atoms, 60 k-points, 144-point k-mesh for the field's response in a reduced basis, spin-polarised): 30 min on 16 vCPUs (AMD EPYC).", "Together these used 65 vCPU-hours."]}}